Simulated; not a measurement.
{"material": "amorphous SiO₂/largely crystalline HfO₂ with an oxide layer of 75% Zr and 25% Sc", "family": "dipole layers between amorphous silica and largely crystalline hafnia", "design": {"dopant": "Zr", "codopant": "Sc", "share": 25}, "added_cations_1e14_per_cm2": {"Sc": 1.81, "Zr": 5.44}, "method": "Learned potentials made this structure. NEP89 quenched the two films, and PET-MAD relaxed them, and then, with every mass set to 25 u, melted the middle of the stack at 5000 K, held it at 3200 K for 4.5 ps, cooled it to 1400 K in 9 ps and then to 100 K, and relaxed it. r²SCAN at 500 eV (PAW, Γ point, dipole correction) then relaxed it for up to 12 steps, towards 0.12 eV/Å. Atoms tagged 0 stayed where the potentials put them, and those tagged 2 moved as one body. The undoped stacks' and crystalline oxides' values were calculated beforehand in the DFT code, with the same PAW files. A threshold shift is the vacuum step of a blank, which is the same stack with a layer of HfO₂, less this stack's.", "check_against_measurements": "This method missed its check: for six elements, differences between mean shifts were 0.32 V off, where 0.25 was allowed and predicting no change gives 0.44. That supports a large change's direction, and not its size. The other quantities are unchecked. Measured with Sc alone, in other stacks: −0.05 V for a whole film of its oxide, with fixed charge taken out (Adachi et al., ECS Transactions 11(4), 157, 2007). No measured shift was compared for Zr.", "limits": "There is no silicon channel, gate metal or fixed charge, and the layer was put at the interface by hand. The potentials have no explicit long-range electrostatics. PET-MAD's energies favour large dipoles more than r²SCAN's do, so it probably exaggerates differences between layers. The slab's free faces can set its gap. The melt's height is fixed by an assumed volume for each oxide, which the added thickness mostly repeats.", "note": "This is one small glass. Its step scatters from glass to glass by 0.6 to 1.2 V, depending on the layer, so only the mean of many is a prediction. A state's shares are as the DFT code divides it among the atoms, and another division would give other shares.", "zero_of_the_shifts": "The blank only adds HfO₂ to HfO₂, which should shift nothing, yet its vacuum step lies 0.26 ± 0.05 V from that of the stack with no layer, for an unknown cause. So the zero of these shifts is unsure by about that much, and those from the blank were mostly more negative than the measured ones. This layer's mean shift is negative from the blank and positive from the stack with no layer, so the calculation doesn't show which way it moves a threshold.", "threshold_shift_of_all_cells_V": {"mean": -0.095, "standard_error": 0.066, "cells": 127, "mean_from_the_stack_with_no_layer": 0.167}, "r2SCAN": {"vacuum_step_hafnia_less_silica_eV": -1.681, "slab_gap_eV": 4.146, "highest_filled_state_shares": {"O": 0.95, "Si": 0.03, "Hf": 0.0, "Sc": 0.01, "Zr": 0.0}, "lowest_empty_state_shares": {"O": 0.38, "Si": 0.0, "Hf": 0.22, "Sc": 0.02, "Zr": 0.38}, "threshold_shift_V": 0.037, "largest_force_left_eV_per_angstrom": 0.077, "dopants": {"Sc": {"effective_coordination_number": 4.63, "oxygen_bond_angstrom": 2.09, "share_of_its_oxygens_on_Si": 0.5, "share_of_its_oxygens_on_Hf": 0.6}, "Zr": {"effective_coordination_number": 4.91, "oxygen_bond_angstrom": 2.049, "share_of_its_oxygens_on_Si": 0.21, "share_of_its_oxygens_on_Hf": 0.62}}, "Si_O_Si_bridges": 42, "oxygens_on_one_Si": 12, "O_O_bonds": 0}, "structure_from_the_learned_potentials": {"cell_angstrom": [10.5, 10.5, 29.0], "elements": "O O O O O O Si Si Si O O O Si O Si Si Si Si O O O O O Si O O O Si O O Si O O O Si O O O Si O O Si O O O O O Si Si O Si O O O O O Si O O Si O Si O Si Si Si O O Si O O O O Hf Hf O Hf Hf O O Hf O O O Hf O O O O O O O Hf O Hf O O O O O Hf Hf O O O Hf Hf Hf O Hf O Hf O O O Hf O Hf O O O O O Hf O O O O O Hf O O Hf O Hf O O O Hf O O Hf Hf O O O Sc Zr O O Zr O Sc Zr O O O O O O Zr Zr O Zr O O O", "tags": "11001100000011010001100001110101101101101100000100001011100001010101011112222112122221212122212121222122211211112112121221211112221211111111221211111111111111111111111", "positions_angstrom": [[8.421, 0.62, 16.253], [3.183, 6.017, 10.748], [2.245, 6.961, 5.906], [9.739, 0.756, 5.119], [0.034, 1.283, 10.831], [6.795, 8.842, 10.367], [4.377, 3.445, 6.687], [8.325, 4.834, 6.468], [2.793, 5.748, 6.834], [3.972, 4.904, 6.055], [1.731, 2.239, 8.758], [9.006, 8.667, 5.447], [5.761, 3.012, 13.535], [5.443, 7.063, 14.24], [6.05, 4.673, 8.696], [7.7, 8.86, 11.7], [5.438, 9.182, 6.524], [8.047, 7.608, 6.244], [8.058, 1.578, 6.89], [2.527, 2.131, 11.14], [4.258, 8.283, 10.126], [2.16, 9.079, 7.657], [0.265, 2.458, 6.696], [9.608, 6.411, 8.479], [4.755, 3.789, 8.248], [6.526, 3.452, 9.772], [2.902, 6.675, 13.339], [0.109, 10.109, 11.137], [3.973, 8.956, 5.848], [0.243, 1.75, 15.988], [6.451, 1.424, 6.768], [9.055, 4.216, 12.07], [2.672, 4.241, 12.652], [10.213, 9.863, 7.326], [10.142, 4.975, 11.149], [0.489, 3.792, 10.394], [1.187, 9.284, 5.249], [5.566, 6.031, 9.428], [2.848, 2.644, 12.641], [9.506, 5.06, 7.58], [9.465, 5.95, 10.017], [2.376, 5.723, 12.123], [5.422, 9.258, 8.167], [1.712, 4.614, 7.306], [3.032, 2.526, 6.574], [6.487, 8.022, 6.117], [5.645, 2.652, 6.056], [4.072, 6.744, 9.597], [9.346, 2.083, 6.03], [3.34, 6.514, 8.147], [2.411, 8.58, 6.121], [6.914, 4.845, 7.315], [3.923, 5.224, 15.442], [8.411, 7.38, 7.853], [0.731, 9.49, 9.787], [9.144, 9.492, 11.323], [1.197, 2.35, 10.266], [0.404, 7.352, 8.25], [8.251, 6.157, 5.531], [1.647, 2.975, 7.328], [6.047, 0.08, 5.964], [3.905, 6.609, 14.614], [5.942, 1.275, 8.301], [6.341, 1.726, 9.803], [10.173, 9.781, 5.706], [5.407, 9.431, 9.778], [8.738, 3.546, 5.546], [5.29, 0.472, 10.388], [0.667, 8.96, 8.27], [7.736, 1.414, 10.518], [4.386, 2.34, 13.013], [6.97, 1.986, 13.192], [1.262, 6.494, 16.591], [2.094, 4.46, 22.348], [9.091, 4.454, 22.354], [0.342, 0.319, 22.057], [0.347, 7.044, 23.45], [5.094, 5.914, 18.739], [5.696, 9.855, 20.104], [7.345, 5.569, 22.07], [8.897, 9.122, 16.663], [7.345, 0.32, 22.063], [5.596, 5.9, 23.881], [0.326, 3.04, 21.866], [3.843, 1.791, 23.449], [9.054, 9.126, 20.203], [2.092, 0.651, 23.866], [0.565, 9.227, 17.773], [5.591, 3.088, 23.834], [7.329, 9.415, 18.093], [2.102, 8.344, 23.813], [3.861, 8.293, 21.861], [0.338, 1.792, 23.448], [3.305, 7.019, 18.706], [3.852, 7.046, 23.449], [5.942, 7.032, 17.218], [9.098, 8.341, 23.826], [3.518, 7.919, 15.535], [2.098, 5.904, 23.872], [2.085, 3.09, 23.816], [5.597, 9.706, 22.345], [0.376, 8.495, 19.689], [9.094, 0.646, 23.874], [3.846, 0.32, 22.055], [5.602, 8.342, 23.824], [7.385, 3.795, 19.371], [7.345, 0.322, 14.455], [5.597, 4.455, 22.357], [5.477, 4.264, 20.179], [5.967, 0.452, 18.066], [6.099, 4.475, 17.595], [7.346, 8.089, 19.642], [5.588, 0.645, 23.872], [2.212, 1.741, 19.344], [2.118, 9.396, 20.201], [7.341, 1.792, 23.456], [3.577, 4.5, 18.272], [9.093, 9.705, 22.347], [7.453, 1.932, 18.549], [9.1, 5.898, 23.878], [3.851, 3.041, 21.868], [7.34, 5.99, 19.227], [3.849, 5.568, 22.064], [3.97, 8.715, 19.644], [10.253, 1.37, 18.628], [4.777, 2.071, 18.348], [5.463, 7.36, 20.07], [9.084, 3.089, 23.832], [7.339, 3.039, 21.871], [2.095, 9.71, 22.341], [8.846, 7.406, 17.696], [0.343, 5.566, 22.064], [7.719, 5.875, 17.028], [2.896, 2.482, 16.436], [0.458, 2.893, 19.79], [9.184, 3.938, 20.218], [2.091, 10.385, 15.771], [8.556, 4.12, 17.576], [3.706, 3.032, 19.743], [4.409, 9.537, 17.845], [0.341, 8.291, 21.864], [7.349, 7.046, 23.456], [7.024, 6.087, 13.471], [7.351, 8.29, 21.866], [0.655, 3.777, 18.018], [7.99, 5.706, 15.095], [8.666, 2.197, 12.014], [1.709, 1.228, 17.248], [7.48, 8.794, 15.351], [0.961, 9.957, 12.486], [9.188, 2.235, 17.205], [7.005, 9.727, 12.878], [5.444, 8.643, 16.083], [4.496, 3.594, 16.489], [0.771, 5.887, 11.912], [0.557, 6.615, 19.454], [7.859, 7.331, 12.229], [5.813, 2.996, 15.151], [1.793, 1.953, 13.623], [2.04, 4.222, 20.26], [1.668, 5.541, 18.243], [0.649, 0.466, 14.22], [6.041, 4.471, 12.918], [1.538, 8.407, 16.154], [9.235, 0.947, 13.647], [10.397, 9.02, 15.187], [5.84, 0.199, 15.99]]}, "structure_after_r2SCAN": {"cell_angstrom": [10.5, 10.5, 29.0], "elements": "O O O O O O Si Si Si O O O Si O Si Si Si Si O O O O O Si O O O Si O O Si O O O Si O O O Si O O Si O O O O O Si Si O Si O O O O O Si O O Si O Si O Si Si Si O O Si O O O O Hf Hf O Hf Hf O O Hf O O O Hf O O O O O O O Hf O Hf O O O O O Hf Hf O O O Hf Hf Hf O Hf O Hf O O O Hf O Hf O O O O O Hf O O O O O Hf O O Hf O Hf O O O Hf O O Hf Hf O O O Sc Zr O O Zr O Sc Zr O O O O O O Zr Zr O Zr O O O", "tags": "11001100000011010001100001110101101101101100000100001011100001010101011112222112122221212122212121222122211211112112121221211112221211111111221211111111111111111111111", "positions_angstrom": [[8.734, 0.714, 16.111], [3.198, 6.049, 10.714], [2.245, 6.961, 5.906], [9.739, 0.756, 5.119], [0.149, 1.287, 10.817], [6.869, 8.883, 10.33], [4.377, 3.445, 6.687], [8.325, 4.834, 6.468], [2.793, 5.748, 6.834], [3.972, 4.904, 6.055], [1.731, 2.239, 8.758], [9.006, 8.667, 5.447], [5.905, 3.058, 13.388], [5.756, 6.964, 13.992], [6.05, 4.673, 8.696], [7.781, 8.916, 11.661], [5.438, 9.182, 6.524], [8.047, 7.608, 6.244], [8.058, 1.578, 6.89], [2.644, 2.312, 11.067], [4.314, 8.296, 10.135], [2.16, 9.079, 7.657], [0.265, 2.458, 6.696], [9.608, 6.411, 8.479], [4.755, 3.789, 8.248], [6.542, 3.454, 9.763], [3.073, 6.781, 13.303], [0.199, 10.126, 11.12], [3.973, 8.956, 5.848], [0.557, 1.839, 15.896], [6.451, 1.424, 6.768], [9.001, 4.483, 12.161], [2.834, 4.343, 12.68], [10.213, 9.863, 7.326], [10.184, 5.086, 11.217], [0.384, 3.75, 10.55], [1.187, 9.284, 5.249], [5.581, 6.039, 9.413], [2.988, 2.752, 12.588], [9.506, 5.06, 7.58], [9.531, 5.977, 10.024], [2.486, 5.806, 12.14], [5.422, 9.258, 8.167], [1.712, 4.614, 7.306], [3.032, 2.526, 6.574], [6.487, 8.022, 6.117], [5.645, 2.652, 6.056], [4.1, 6.772, 9.578], [9.346, 2.083, 6.03], [3.34, 6.514, 8.147], [2.411, 8.58, 6.121], [6.914, 4.845, 7.315], [4.168, 5.316, 15.344], [8.411, 7.38, 7.853], [0.785, 9.479, 9.776], [9.212, 9.587, 11.304], [1.252, 2.4, 10.279], [0.404, 7.352, 8.25], [8.251, 6.157, 5.531], [1.647, 2.975, 7.328], [6.047, 0.08, 5.964], [4.231, 6.673, 14.465], [5.942, 1.275, 8.301], [6.398, 1.732, 9.783], [10.173, 9.781, 5.706], [5.457, 9.448, 9.776], [8.738, 3.546, 5.546], [5.372, 0.493, 10.407], [0.667, 8.96, 8.27], [7.853, 1.459, 10.409], [4.503, 2.367, 12.968], [7.106, 2.03, 13.004], [1.592, 6.665, 16.481], [2.469, 4.66, 22.194], [9.466, 4.653, 22.2], [0.717, 0.518, 21.902], [0.723, 7.243, 23.296], [5.47, 6.085, 18.612], [5.841, 10.305, 19.948], [7.72, 5.769, 21.915], [9.157, 9.233, 16.496], [7.72, 0.52, 21.909], [5.972, 6.099, 23.726], [0.702, 3.24, 21.711], [4.219, 1.99, 23.295], [9.46, 9.296, 20.024], [2.467, 0.85, 23.712], [1.048, 9.43, 17.63], [5.966, 3.288, 23.68], [7.622, 9.526, 18.003], [2.478, 8.543, 23.658], [4.236, 8.492, 21.707], [0.714, 1.991, 23.294], [3.684, 7.177, 18.634], [4.227, 7.245, 23.295], [6.293, 7.136, 17.049], [9.473, 8.54, 23.672], [3.893, 8.013, 15.386], [2.473, 6.103, 23.718], [2.461, 3.29, 23.661], [5.973, 9.905, 22.191], [0.793, 8.704, 19.536], [9.469, 0.845, 23.72], [4.222, 0.52, 21.9], [5.977, 8.541, 23.67], [7.734, 3.912, 19.237], [7.542, 0.444, 14.34], [5.972, 4.654, 22.203], [5.837, 4.447, 20.045], [6.276, 0.599, 18.043], [6.436, 4.618, 17.439], [7.89, 8.102, 19.416], [5.964, 0.845, 23.718], [2.572, 1.927, 19.186], [2.506, 9.615, 20.068], [7.716, 1.991, 23.302], [3.938, 4.668, 18.14], [9.468, 9.904, 22.193], [7.821, 2.028, 18.449], [9.476, 6.098, 23.724], [4.227, 3.241, 21.714], [7.703, 6.053, 19.076], [4.224, 5.767, 21.91], [4.339, 8.925, 19.498], [10.624, 1.543, 18.494], [5.173, 2.288, 18.204], [5.941, 7.676, 19.807], [9.46, 3.288, 23.678], [7.715, 3.238, 21.717], [2.471, 9.909, 22.187], [9.131, 7.536, 17.603], [0.719, 5.766, 21.909], [8.027, 5.95, 16.835], [3.236, 2.524, 16.359], [0.821, 3.096, 19.627], [9.535, 4.098, 20.068], [2.382, 10.498, 15.535], [8.885, 4.216, 17.418], [4.06, 3.195, 19.599], [4.697, 9.688, 17.675], [0.717, 8.49, 21.71], [7.725, 7.245, 23.302], [7.372, 5.948, 13.232], [7.726, 8.489, 21.712], [0.999, 4.018, 17.903], [8.294, 5.76, 14.926], [8.805, 2.284, 11.868], [2.022, 1.258, 17.129], [7.755, 8.902, 15.236], [1.092, 9.97, 12.434], [9.491, 2.328, 17.08], [7.091, 9.778, 12.84], [5.733, 8.794, 15.998], [4.793, 3.7, 16.374], [0.863, 5.929, 11.96], [0.915, 6.824, 19.326], [8.04, 7.39, 12.125], [6.081, 3.095, 14.997], [1.892, 2.059, 13.508], [2.414, 4.409, 20.116], [2.045, 5.735, 18.131], [0.818, 0.555, 14.126], [6.146, 4.478, 12.705], [1.893, 8.536, 15.96], [9.399, 1.086, 13.514], [10.663, 9.106, 15.088], [6.142, 0.336, 15.894]]}, "run_times": ["melt and quench of 2 cells with the learned potential PET-MAD, 64 runs (167 atoms): 2,352 to 5,204 s each on 4 vCPUs (AMD EPYC, Intel Xeon).", "r²SCAN relaxation, 128 runs (167 atoms): 99 to 1,208 s each on 16 vCPUs (AMD EPYC, Intel Xeon).", "HSE06 single point, 4 runs (167 atoms): 460 to 646 s each on 16 vCPUs (AMD EPYC)."]}